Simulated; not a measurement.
{"formula": "Bi2Se2S", "space_group": "R3m", "property": "point defect", "of": {"defect": "Pb on Bi's site", "site": ["Bi", "3a", 0, 0, 0.1981]}, "method": {"name": "r²SCAN+rVV10 supercell at one k-point, searched from several starting structures in PBEsol, corrected for its size, and set against HSE06's band edges", "program": "VASP 6.6.1, with our DFT code for the band edges and the permittivity, and pydefect 0.10.1 for the correction", "known_error": "Twenty-four acceptors' levels were 0.26 eV from measured ones on average, and mostly too deep; formation energies were 0.5 eV off for Schottky and Frenkel pairs, nearly all in halides, and a like calculation of neutral oxygen vacancies was 0.8 eV off."}, "notes": ["Spin–orbit coupling is left out, and could move a level in the 6p shell of Pb by half an eV or more, though hardly one in its 6s shell.", "Only the nearest neighbours are listed, so longer bonds may be left out.", "The remaining notes are on the crystal's structure and ground state.", "The ground state's two gaps alone don't show whether spin–orbit coupling has inverted the bands.", "Without spin–orbit coupling, the gap in r²SCAN+rVV10 of a compound of Pb, Bi or Po can be far wider than the real one, as it is in PbTe and Bi₂Te₃.", "With spin–orbit coupling a gap in r²SCAN+rVV10 is usually too narrow, unless the bands are inverted, so it needn't be nearer the real one than the gap without."], "caution": "Some of these results are doubtful; see the notes after them.", "structure": {"cell": {"a": 4.104, "c": 28.899}, "sites": [["Bi", "3a", 0, 0, 0], ["Bi", "3a", 0, 0, 0.1981], ["Se", "3a", 0, 0, 0.3876], ["Se", "3a", 0, 0, 0.5985], ["S", "3a", 0, 0, 0.8168]], "relaxed_in": "r²SCAN+rVV10", "starting_structure": "a calculated one from the Open Quantum Materials Database"}, "values": {"host_band_gap_eV": 1.11, "stable_charges": [0, -1], "transition_levels": [{"charges": "0/-1", "above_valence_band_eV": 0.0, "below_conduction_band_eV": 1.11, "kind": "shallow acceptor"}], "formation_energy_with_fermi_level_at_valence_band_top_eV": {"0": 0.72, "-1": 0.72}, "formation_energy_with_fermi_level_in_mid_gap_eV": 0.17, "growth_for_these_energies": {"favours_the_defect": "most", "chemical_potentials_from_elements_at_0_K_eV": {"Pb": -1.34, "Bi": -1.1}, "in_equilibrium_with": ["the phases into which the crystal would decompose, in its place", "elemental Se", "solid Bi₂S₃ from the Materials Project", "solid Bi₂Se₃ from the Materials Project", "solid PbBi₂S₄ from the Materials Project"]}}, "ground_state": {"method": "r²SCAN+rVV10", "program": "our DFT code", "energy_above_hull_meV_per_atom": 23, "magnetic_order": "none"}, "notes_on_the_results": {"notes": ["Charges from +1 to −1 were calculated, in a supercell of 50 atoms whose images lie 10.9 Å apart. There, at one mean-value k-point, away from Γ, VASP relaxed ten defect structures with PBEsol, and then, with r²SCAN+rVV10, the best at each charge that the defect held. A relaxation stops, often at its first step in the second functional, once it is predicted to gain under 4 meV more in the first or 8 meV in the second, and that gain is counted. One that runs out of steps may have up to 50 meV left. The size correction (after Kumagai and Oba) uses a static permittivity of 13 to 83 by axis. Of two sites it is on the one that is lowest at a charge of −1, by 0.07 eV in PBEsol. Its other charges were started only there, and on another site its levels may differ.", "Aligned by the mean electrostatic potential, HSE06's valence-band top lies 0.19 eV below r²SCAN+rVV10's, and its conduction-band bottom 0.06 eV above r²SCAN+rVV10's, whose gap is 0.87 eV with the supercell's settings. These values leave out spin–orbit coupling, which narrows the ground state's gap by 0.65 eV. Unless it is said below, a deep level stays put while those edges move, so its depth changes by that edge's shift.", "The level (0/−1) is shallow: no deeper state of its hole was found by a search that began in PBEsol, and a hydrogen-like model with a calculated band mass of 0.57 free-electron masses binds it by under 0.01 eV.", "At a charge of −1, it has 3 S at 2.86 Å and 3 Se at 3.15 Å, where Bi had 3 S at 2.75 Å and 3 Se at 3.06 Å.", "These energies put the crystal 21 meV per atom above its competing phases of other formulas, which is within the functional's error, so it is taken as level with them, which narrows the chemical potentials' range or fixes them.", "With the Fermi level at the valence-band top, the formation energy is 0.91 eV at a charge of +1. By these runs that charge is never stable, and in a larger cell the defect may not keep it.", "With the Fermi level less than 0.39 eV below the conduction-band bottom its energy is below zero, so it would form until it had pushed the Fermi level back.", "The remaining notes are on the crystal's structure and ground state.", "The crystal lies 23 meV per atom above another structure of this formula, one built by analogy with a form of Bi₂Te₂S, in space group R-3m."]}, "run_times": {"this_property": ["Our DFT code, r²SCAN single point, 2 runs (5 atoms): 7 s (100 k-points) and 9 s (338 k-points) on 4 vCPUs (AMD EPYC).", "Our DFT code, r²SCAN single point with band energies, 2 runs (5 atoms, 200 k-points): 10 s (bands at 7 k-points) and 19 s (bands at 104 k-points) on 4 vCPUs (AMD EPYC).", "Our DFT code, HSE06 single point with band energies (5 atoms, 121 k-points, bands at 5 k-points): 90 s on 16 vCPUs (AMD EPYC).", "Our DFT code, r²SCAN single point with band energies (5 atoms, 144 k-points, bands at 4 k-points): 7 s on 4 vCPUs (AMD EPYC).", "Our DFT code, r²SCAN DFPT Γ-point phonons, permittivity and Born charges with their ground state (5 atoms, 200 k-points, 675-point k-mesh for the density and further k-points of its own for the field's response): 69 s on 16 vCPUs (AMD EPYC).", "pydefect, finite-size charge corrections, 9 runs: 2 to 3 s each on 4 vCPUs, summing to 22 s.", "Its runs, timed or not, include those on the perfect crystal, and any on an element, but not those behind its hull of competing phases."]}}